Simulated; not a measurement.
{"series": "added X (20.6 per nm², or 3/2 for each (1×1) cell of the unreconstructed face), on bare Au(111)", "what_changes": "the halogen X", "about": "These values are gathered from the members' own records, and the series may have further members that aren't given here. A pair of members is compared in the methods that have both. The methods disagree on it if two put it in opposite orders, each by more than any stated margin, and it's otherwise too close to tell if one is within that margin. Signs are counted likewise. A percentage is null where the mean size is within the margin. Agreement between methods doesn't show that they're right.", "quantities": [{"quantity": "the mean energy of 1/2 X₂(g) → X(surface), in eV", "methods_and_checks": ["r²SCAN+rVV10, on the lowest structures that a search on learned potentials and DFT's relaxations found. A mean or a change counts from the starting surface. RPBE and rev-vdW-DF2 are single points on the r²SCAN+rVV10 structures and lattice, and of those only rev-vdW-DF2 has dispersion. The cell keeps the untreated lattice, so a modified layer can be strained. Energies have no zero-point, thermal or spin–orbit terms, and none is a barrier. Against measurements, r²SCAN+rVV10 overbound atoms on metals by a mean 12% of their bonds (28% for halogens), where RPBE erred by 5%, and its shifts of levels were off by 38%. Both missed our marks."], "members": [{"member": "F", "note": "Back bonds broken in the cell: 32. Added atoms that lie beneath a neighbour: 8. Atoms other than H, N, O, S and halogens that lie over 1.2 Å from the starting places that they best match: 5 Au (up to 4.5 Å; 4 lifted by over 1.5 Å, and at most 3.3).", "r²SCAN+rVV10": -1.71, "RPBE": -1.32, "rev-vdW-DF2": -1.53}, {"member": "Cl", "note": "Back bonds broken in the cell: 45. Added atoms that lie beneath a neighbour: 6. Atoms other than H, N, O, S and halogens that lie over 1.2 Å from the starting places that they best match: 6 Au (up to 6.5 Å; 6 lifted by over 1.5 Å, and at most 6.1). New bonds among the surface's own atoms: 1 Au–Au.", "r²SCAN+rVV10": -0.77, "RPBE": -0.38, "rev-vdW-DF2": -0.65}], "agreement": {"margin": 0.03, "all methods": {"on_each_member's_sign": {"agree": 2, "disagree": 0}, "on_each_pair's_order": {"agree": 1, "disagree": 0}}, "RPBE against r²SCAN+rVV10": {"on_each_member's_sign": {"agree": 2, "disagree": 0}, "on_each_pair's_order": {"agree": 1, "disagree": 0}, "mean_difference": 0.39, "mean_absolute_difference_as_percent_of_the_mean_size": 31.5, "mean_absolute_difference_in_changes_between_members_as_percent_of_their_mean_size": 0.0}, "rev-vdW-DF2 against r²SCAN+rVV10": {"on_each_member's_sign": {"agree": 2, "disagree": 0}, "on_each_pair's_order": {"agree": 1, "disagree": 0}, "mean_difference": 0.15, "mean_absolute_difference_as_percent_of_the_mean_size": 12.1, "mean_absolute_difference_in_changes_between_members_as_percent_of_their_mean_size": 6.4}}}, {"quantity": "the change of the work function, in eV", "methods_and_checks": ["r²SCAN+rVV10, on the lowest structures that a search on learned potentials and DFT's relaxations found. A mean or a change counts from the starting surface. RPBE and rev-vdW-DF2 are single points on the r²SCAN+rVV10 structures and lattice, and of those only rev-vdW-DF2 has dispersion. The cell keeps the untreated lattice, so a modified layer can be strained. Energies have no zero-point, thermal or spin–orbit terms, and none is a barrier. Against measurements, r²SCAN+rVV10 overbound atoms on metals by a mean 12% of their bonds (28% for halogens), where RPBE erred by 5%, and its shifts of levels were off by 38%. Both missed our marks. A rebuilt layer's shift of levels depends on the structure that its search ended in, which all the methods share. In 76 such layers a second search moved it by a mean 22% (0.24 eV) in r²SCAN+rVV10, and by up to 2 eV, with a change of sign. It moved 78 plain overlayers' shifts by a mean 4%, and seven of those by 0.05 to 0.5 eV."], "members": [{"member": "F", "r²SCAN+rVV10": 2.28, "RPBE": 2.27, "rev-vdW-DF2": 2.2}, {"member": "Cl", "r²SCAN+rVV10": 1.55, "RPBE": 1.53, "rev-vdW-DF2": 1.34}], "agreement": {"margin": 0.03, "all methods": {"on_each_member's_sign": {"agree": 2, "disagree": 0}, "on_each_pair's_order": {"agree": 1, "disagree": 0}}, "RPBE against r²SCAN+rVV10": {"on_each_member's_sign": {"agree": 2, "disagree": 0}, "on_each_pair's_order": {"agree": 1, "disagree": 0}, "mean_difference": -0.015, "mean_absolute_difference_as_percent_of_the_mean_size": 0.8, "mean_absolute_difference_in_changes_between_members_as_percent_of_their_mean_size": 1.4}, "rev-vdW-DF2 against r²SCAN+rVV10": {"on_each_member's_sign": {"agree": 2, "disagree": 0}, "on_each_pair's_order": {"agree": 1, "disagree": 0}, "mean_difference": -0.145, "mean_absolute_difference_as_percent_of_the_mean_size": 7.6, "mean_absolute_difference_in_changes_between_members_as_percent_of_their_mean_size": 17.8}}}, {"quantity": "the energy to take off AuX₃(g), in eV", "methods_and_checks": ["r²SCAN+rVV10. Each value is one local removal from the lowest structure that a search found, with ligands from within 5 Å. What stays behind was only relaxed, so a value is an upper bound, and can jump by several eV between members with the atom that was within reach and how well its hole heals. All the methods share those structures, so their agreement doesn't make such a jump a trend in etching. None has been checked against a measurement. RPBE and rev-vdW-DF2 are single points on the r²SCAN+rVV10 structures and lattice, and of those only rev-vdW-DF2 has dispersion. The cell keeps the untreated lattice, so a modified layer can be strained. Energies have no zero-point, thermal or spin–orbit terms, and none is a barrier."], "members": [{"member": "F", "note": "Bonds cut: 3 Au–F. It had 3 of its 3 ligands already.", "r²SCAN+rVV10": 2.9, "RPBE": 1.48, "rev-vdW-DF2": 2.43}, {"member": "Cl", "note": "Bonds cut: 1 Au–Au and 3 Au–Cl. It had 3 of its 3 ligands already. With the rest in its lowest known form it would be 2.22 eV in r²SCAN+rVV10.", "r²SCAN+rVV10": 2.55, "RPBE": 0.23, "rev-vdW-DF2": 2.16}], "agreement": {"margin": 0.03, "all methods": {"on_each_member's_sign": {"agree": 2, "disagree": 0}, "on_each_pair's_order": {"agree": 1, "disagree": 0}}, "RPBE against r²SCAN+rVV10": {"on_each_member's_sign": {"agree": 2, "disagree": 0}, "on_each_pair's_order": {"agree": 1, "disagree": 0}, "mean_difference": -1.87, "mean_absolute_difference_as_percent_of_the_mean_size": 68.6, "mean_absolute_difference_in_changes_between_members_as_percent_of_their_mean_size": 257.1}, "rev-vdW-DF2 against r²SCAN+rVV10": {"on_each_member's_sign": {"agree": 2, "disagree": 0}, "on_each_pair's_order": {"agree": 1, "disagree": 0}, "mean_difference": -0.43, "mean_absolute_difference_as_percent_of_the_mean_size": 15.8, "mean_absolute_difference_in_changes_between_members_as_percent_of_their_mean_size": 22.9}}}, {"quantity": "the energy to take off AuX(g), in eV", "methods_and_checks": ["r²SCAN+rVV10. Each value is one local removal from the lowest structure that a search found, with ligands from within 5 Å. What stays behind was only relaxed, so a value is an upper bound, and can jump by several eV between members with the atom that was within reach and how well its hole heals. All the methods share those structures, so their agreement doesn't make such a jump a trend in etching. None has been checked against a measurement. RPBE and rev-vdW-DF2 are single points on the r²SCAN+rVV10 structures and lattice, and of those only rev-vdW-DF2 has dispersion. The cell keeps the untreated lattice, so a modified layer can be strained. Energies have no zero-point, thermal or spin–orbit terms, and none is a barrier."], "members": [{"member": "F", "note": "Bonds cut: 3 Au–F. It had 1 of its 1 ligand already.", "r²SCAN+rVV10": 3.23, "RPBE": 2.36, "rev-vdW-DF2": 2.88}, {"member": "Cl", "note": "Bonds cut: 1 Au–Au and 2 Au–Cl. It had 1 of its 1 ligand already.", "r²SCAN+rVV10": 2.59, "RPBE": 1.14, "rev-vdW-DF2": 2.2}], "agreement": {"margin": 0.03, "all methods": {"on_each_member's_sign": {"agree": 2, "disagree": 0}, "on_each_pair's_order": {"agree": 1, "disagree": 0}}, "RPBE against r²SCAN+rVV10": {"on_each_member's_sign": {"agree": 2, "disagree": 0}, "on_each_pair's_order": {"agree": 1, "disagree": 0}, "mean_difference": -1.16, "mean_absolute_difference_as_percent_of_the_mean_size": 39.9, "mean_absolute_difference_in_changes_between_members_as_percent_of_their_mean_size": 90.6}, "rev-vdW-DF2 against r²SCAN+rVV10": {"on_each_member's_sign": {"agree": 2, "disagree": 0}, "on_each_pair's_order": {"agree": 1, "disagree": 0}, "mean_difference": -0.37, "mean_absolute_difference_as_percent_of_the_mean_size": 12.7, "mean_absolute_difference_in_changes_between_members_as_percent_of_their_mean_size": 6.2}}}]}